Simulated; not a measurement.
{"formula": "Cs3Sm2AcTe6", "space_group": "C2/m", "property": "refractive index and optical absorption", "method": {"name": "r²SCAN+rVV10 by independent particles, moved to HSE06's gap, without excitons, local fields, phonons or spin–orbit coupling", "program": "our DFT code", "known_error": "We have no test with 4f electrons held in the core, and in our tests on 54 other crystals with direct gaps over 1.2 eV, it missed the refractive index measured below the gap by 3% on average."}, "notes": ["If p, d or f levels of Te form a band edge, spin–orbit coupling mixes them, which can brighten a weak or forbidden transition, though not one that parity forbids, and can shrink the spread between polarisations. The 4f electrons of Sm are held in the core, so every transition from or to them is missing, and the real crystal can absorb light below these onsets.", "The onsets share the error of HSE06's gap. In our tests on six semiconductors with 4f electrons in the core, HSE06's gap was narrower than the measured one, mostly an edge of absorption, by 0.35 eV on average and by up to 0.6.", "Coordinates of k are in the reciprocal axes of the conventional cell.", "The remaining notes are on the crystal's structure and ground state.", "Sm is calculated as trivalent, with its 4f electrons held in the core, so their moment and levels are left out. Its PAW file is pslibrary's, regenerated with an added f projector that was set by agreement with VASP.", "Sm's empty 4f level may really lie below the conduction band, and narrow the gap.", "The gap in r²SCAN+rVV10 is typically 20 to 30% too narrow, by our tests.", "With spin–orbit coupling a gap in r²SCAN+rVV10 is usually too narrow, so it needn't be nearer the real one than the gap without.", "The ground state's values with spin–orbit coupling are our DFT code's without it, plus the changes that VASP finds in r²SCAN, since our DFT code can't add it with our PAW files that hold 4f electrons in the core."], "caution": "Some of these results are doubtful; see the notes after them.", "values": {"refractive_index_at_long_wavelengths": 2.42, "electronic_permittivity": 5.84, "refractive_index_at_589_nm": 2.69, "refractive_index_at_589_nm_by_polarisation": {"perpendicular to the ab plane": 2.55, "along b": 2.75, "along a": 2.75}, "birefringence_at_long_wavelengths": 0.108, "birefringence_at_589_nm": 0.197, "abbe_number": null, "onset_of_direct_absorption_at_1_per_μm_eV": 2.69, "onset_above_band_gap_eV": 0.59, "onset_of_direct_absorption_at_10_per_μm_eV": 2.83, "direct_absorption_at_589_nm_per_μm": 0, "efficiency_of_an_ideal_solar_cell_0.5_μm_thick_by_direct_absorption_percent": 7.0}, "structure": {"cell": {"a": 8.092, "b": 14.015, "c": 9.277, "beta": 106.93}, "sites": [["Cs", "2a", 0, 0, 0], ["Cs", "4g", 0, 0.3378, 0], ["Sm", "4h", 0, 0.1672, 0.5], ["Ac", "2d", 0, 0.5, 0.5], ["Te", "4i", 0.2176, 0, 0.6964], ["Te", "8j", 0.2402, 0.3261, 0.6986]], "relaxed_in": "r²SCAN+rVV10", "starting_structure": "a calculated one from the Alexandria database"}, "ground_state": {"method": "r²SCAN+rVV10", "program": "our DFT code", "energy_above_hull_meV_per_atom": 6, "magnetic_order_without_4f_moments": "none"}, "notes_on_the_results": {"notes": ["Every transition is moved up by 0.42 eV, which makes the least direct gap 2.56 eV, as in HSE06. The band gap in HSE06 is 2.10 eV, and without phonons nothing is absorbed between the two.", "The transition across r²SCAN+rVV10's least direct gap, at a point near k = (0.5, 0.34, −0.46), is weak: its Kane energy 2|p|²/m is 0.01 eV, as a mean over polarisations. The first transition at that point whose mean Kane energy is 1 eV or more lies 0.18 eV higher.", "Some polarisation reaches 1 per μm at 2.68 eV, and at 2.76 eV all of them do, a spread of 0.08 eV. The first polarisation lies at 3° from a and the last nearly perpendicular to the ab plane, 90° apart.", "Up to 10 eV, the mean ε₂, smoothed by 0.1 eV, has peaks of 8.7 at 3.3 eV and 8.9 at 5.2 eV.", "The mean index rises by 0.3518 from 656 to 486 nm, for an Abbe number of 4.8, which doesn't count, since the crystal absorbs at or near those wavelengths.", "Sunlight (AM1.5G) offers 12.4 mA/cm² above the band gap of 2.10 eV, of which a film 500 nm thick on a mirror, with no reflection at its front, absorbs 4.3 by direct transitions. With only the radiative loss of a perfect absorber with that gap, a film's efficiency would be 7.0%. With so indirect a gap a real film also absorbs with a phonon's help, as silicon does, and could be far more efficient.", "Spin–orbit coupling, which is left out, narrows the least direct gap by an estimated 0.14 eV, and may move the onsets by as much.", "The remaining notes are on the crystal's structure and ground state.", "The ground state's band edges weren't searched for again with spin–orbit coupling, so its gap with that may be too wide."]}, "run_times": {"this_property": ["Our DFT code, HSE06 single point with band energies (12 atoms, 3×3×3 k-mesh, bands at 7 k-points): 14 min on 32 vCPUs (Intel Xeon).", "Our DFT code, r²SCAN+rVV10 single point with independent-particle optics, 2 runs (12 atoms, 32 k-points): 86 s (1 k-point for the optics, 49 empty bands) and 22 min (106 empty bands, k·p interpolation between the k-points) on 4 vCPUs (Intel Xeon).", "Together these used 8.8 vCPU-hours."]}}